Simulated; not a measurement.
{"formula": "Sr2FeN2", "space_group": "P-1", "property": "band gap", "method": {"name": "HSE06, without phonons or spin–orbit coupling", "program": "dft", "known_error": "In our tests on 44 magnetic insulators of 3d metals, HSE06 missed the measured gap, mostly an edge of absorption, by 0.7 eV on average, and was usually too wide."}, "notes": ["The least direct gap is taken within one spin.", "HSE06 can open a false gap in a magnetic chalcogenide, pnictide or intermetallic compound of V, Cr, Fe, Co or Ni that is really a metal, or make a real gap far too wide: in one of our tests three times the measured one.", "Coordinates of k are in the reciprocal axes of the conventional cell.", "The remaining notes are on the crystal's structure and ground state.", "r²SCAN can choose the wrong magnetic order, or give one to a crystal that really has none.", "r²SCAN puts the magnetic metals Cr, Fe and Co too low in energy beside many of their compounds, so this crystal's energy above the hull may be too high."], "caution": "The crystal's structure or ground state is in some doubt; see the notes after the results.", "structure": {"cell": {"a": 6.514, "b": 8.678, "c": 8.908, "alpha": 90.18, "beta": 109.41, "gamma": 102.32}, "sites": [["Sr", "2i", 0.114, 0.6941, 0.8312], ["Sr", "2i", 0.1356, 0.7006, 0.238], ["Sr", "2i", 0.2715, 0.4366, 0.5654], ["Sr", "2i", 0.3577, 0.1356, 0.8574], ["Sr", "2i", 0.3905, 0.1544, 0.3218], ["Fe", "1a", 0, 0, 0], ["Fe", "2i", 0.0882, 0.8939, 0.5233], ["Fe", "2i", 0.3916, 0.4679, 0.0897], ["N", "2i", 0.1851, 0.7156, 0.5485], ["N", "2i", 0.2107, 0.1085, 0.5446], ["N", "2i", 0.2599, 0.9293, 0.0681], ["N", "2i", 0.294, 0.4389, 0.865], ["N", "2i", 0.3011, 0.4445, 0.2692]], "relaxed_in": "r²SCAN", "starting_structure": "a calculated one from the Materials Project"}, "values": {"band_gap_eV": 1.31, "gap_type": "between opposite spins", "valence_top_at": "zone-boundary point k = (0.5, −0.5, 0)", "conduction_bottom_at": "zone-boundary point k = (0.5, 0, 0)", "least_direct_gap_eV": 1.48, "least_direct_gap_at": "zone-boundary point k = (0.5, 0, 0)"}, "ground_state": {"method": "r²SCAN", "program": "dft", "energy_above_hull_meV_per_atom": 12, "band_gap_eV": 0.39, "magnetic_order": "ferrimagnetic", "kind_of_order_is_decided_in_this_method": false}, "notes_on_the_results": {"notes": ["The valence top is in the minority spin, and the conduction bottom in the other.", "The remaining notes are on the crystal's structure and ground state.", "The magnetic order is undecided, since most of the net moment is that of Fe spins, alone or in chains or layers, on which the other spins' couplings largely cancel, and no order was obtained that differs only in that these alternate.", "In its magnetic order, a distortion shifts atoms by up to 0.06 Å, which is averaged out in the structure that is given."]}, "run_times": {"this_property": ["HSE06 single point with band energies (25 atoms, 18 k-points, bands at 6 k-points, spin-polarised): 3.7 min on 16 vCPUs (AMD EPYC)."]}}